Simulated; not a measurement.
{"formula": "HoFeGe2", "space_group": "P2_1/m", "property": "altermagnetism and spin splitting", "method": {"name": "r²SCAN", "program": "our DFT code", "known_error": "Its classing of a given order agreed with a second analysis for all 137 antiferromagnets in our tests, so it is as sure as the calculated order and structure."}, "notes": ["These values belong to the calculated collinear order, which may well not be the real one, and another order would have others.", "The class leaves out the moments of the 4f electrons that are held in the core, and so holds only while those have no order of their own.", "The remaining notes are on the crystal's structure and ground state.", "Ho is calculated as trivalent, with its 4f electrons held in the core, so their moment and levels are left out. Its PAW file is pslibrary's, regenerated with an added f projector that was set by agreement with VASP.", "r²SCAN puts the magnetic metals Cr, Fe and Co too low in energy beside many of their compounds, so one that has been made can seem unstable, most of all where that element is among its competing phases.", "r²SCAN can give a metal moments that are too large, or that the real one lacks, and can choose the wrong order."], "caution": "The crystal's structure or ground state is in some doubt; see the notes after the results.", "values": {"is_altermagnet_without_4f_moments": false, "largest_spin_moment_within_a_sphere_without_4f_moments_μB": 1.71}, "structure": {"cell": {"a": 4.304, "b": 4.171, "c": 8.246, "beta": 103.33}, "sites": [["Ho", "2e", 0.1435, 0.25, 0.2162], ["Fe", "2e", 0.3711, 0.25, 0.6231], ["Ge", "2e", 0.414, 0.25, 0.9054], ["Ge", "2e", 0.8018, 0.25, 0.4999]], "relaxed_in": "r²SCAN", "starting_structure": "a calculated one from the Materials Project"}, "ground_state": {"method": "r²SCAN", "program": "our DFT code", "energy_above_hull_meV_per_atom": 89, "magnetic_order_without_4f_moments": "antiferromagnetic"}, "notes_on_the_results": {"notes": ["In the calculated order, spins are parallel out to 3.28 Å, and opposed in all of the Fe–Fe pairs at 3.96 Å and in none at 4.17 Å. The real crystal's pattern can be another.", "It isn't an altermagnet, since a translation takes one spin's atoms to the other's, which makes the two spins' bands the same at every k-point. None of the orders that were searched is one.", "The remaining notes are on the crystal's structure and ground state.", "The crystal's relaxation began in space group Cmcm with 8 atoms in the primitive cell, and didn't keep that symmetry.", "Against the structure on which the magnetic orders were first compared, the lowest one's relaxation strains the crystal by up to 3.4% and shifts atoms by up to 0.26 Å."]}}